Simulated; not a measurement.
{"title": "He dissolved in Ta, between its sites and at its vacancies", "series": ["He in elemental metals, at vacancies", "He in elemental metals, between the sites", "Light impurities in Ta, at vacancies", "Light impurities in Ta, between the sites"], "method": "Plane-wave PAW DFT in VASP 6.6.1, in a neutral periodic cell of the ideal crystal, of fixed size, with no spin–orbit coupling. The supercells have no spin, though PBEsol tested the guest's main structures for a moment. The learned potentials PET-MAD-S 1.6 and PET-OMAD-S 1.0 proposed structures and shaped the optimiser's steps, and give none of the values. r²SCAN relaxed them with quicker settings: a coarse 2×2×2 k-mesh, a smearing of 0.2 eV, a cutoff of 400 eV, and softer PAW datasets, some with fewer semicore shells. Those also gave the guest's force constants, by central differences with the host held still. Its final energies are single points at 500 eV, with the recommended or harder datasets, on a 4×4×4 mesh in the coarse mesh's density (Harris's energy), extrapolated from a smearing of 0.1 eV to none. For those each structure was given any symmetry that it had within 0.1 Å, and stretched to those datasets' lattice, which was relaxed at 800 eV. r²SCAN+rVV10, PBEsol and RPBE gave single points at those structures on the coarse mesh, stretched to each one's own lattice (for r²SCAN+rVV10 only to first order, by the pressure), and take r²SCAN's correction for the mesh and its force constants. Each relaxed its own gases and elements.", "search": "Each potential relaxed the guest from starts all over the crystal and within 2.8 Å of each vacancy, and shook the lowest forms. r²SCAN screened the unlike low ones by single points, and relaxed the likeliest. A lower form can be missed, and the guest meets no other defect or guest. Twenty random cases were searched again, harder and from another seed but with the same potentials. They gave no lower interstitial, and one trap that was 0.04 eV lower. ", "definitions": "A solution energy is that of putting one guest atom in the crystal, in the lowest form found, and is positive where that costs energy. It's static unless it has the zero-point energies, of the guest and the gas alone. At a vacancy the guest may take the empty site or lie beside it, and the removed atom joins the host. A binding energy is that gained when an interstitial guest meets a vacancy that is already there. A solubility is the guests per host atom in equilibrium with 1 bar of each named gas, for an ideal gas and guests that don't meet. Above about −2 it only says how far the guest's activity must fall for the solution to be dilute, and any compound that the guest forms with the host would cap it. Values at a temperature count the guest's own harmonic vibrations and its equivalent places, but not the host's vibrations, expansion, melting or changes of phase, which can be worth a decade or two. A relaxation volume is the defect's swelling of the crystal at a fixed shape: the rise in the cell's pressure times its volume, over the bulk modulus for an even scaling of the perfect crystal. A free crystal's can differ much where the crystal is anisotropic or its atoms shift under pressure, and a small one even in sign. The strain energy is roughly what the even swelling would release, and hasn't been taken off.", "known_errors": "The main method was set against measurements of helium in metals, few of which are the metals of chips: 3 vacancies' binding or dissociation energies were off by 18% on average (0.52 eV, at worst 0.86, and 3 too high), and their changes between hosts by 21%, with the right sign in 3 of the 3 large ones. That had too few cases for a verdict. Any other quantity here is unchecked. In tests, a still finer mesh moved solution and binding energies by up to 0.07 eV (6%) in eight cases, harder datasets at 600 eV by up to 0.04 eV (1%) in six, and a self-consistent density moved five solution energies by up to 0.03 eV (1%). Seventeen metals' vacancies were within 3% of a second program's. The fine mesh's own correction can be 0.6 eV (20 to 60%), so the other methods, which borrow it, aren't wholly independent. The cell's size wasn't tested. Relaxation volumes come from the coarse mesh, and were up to 12% off for five interstitials, and probably about 20% for copper's vacancy, though one doubtful test gave 50%.", "host": {"name": "Ta", "structure": "body-centred cubic", "space_group": "Im-3m (229)", "r²SCAN lattice constants, Å": [3.308, 3.308, 3.308], "r²SCAN bulk modulus, under a uniform stretch with no relaxation, GPa": 202, "supercell": "108 sites, about 14 Å or more from their images"}, "forms": {"as an interstitial": {"solution energy, eV": {"from He gas": {"static": {"r²SCAN": 3.38, "r²SCAN+rVV10": 3.36, "PBEsol": 3.35, "RPBE": 3.64}, "with zero-point energies": {"r²SCAN": 3.48, "r²SCAN+rVV10": 3.46, "PBEsol": 3.44, "RPBE": 3.73}}}, "agreement": "r²SCAN, r²SCAN+rVV10, PBEsol and RPBE put the static solution energy from He gas from 3.35 to 3.64 eV, a spread of 9% of r²SCAN's value.", "log₁₀ of the solubility in this form": {"under He": {"100 °C": {"r²SCAN": -51.7, "r²SCAN+rVV10": -51.4, "PBEsol": -51.3, "RPBE": -55.1}, "400 °C": {"r²SCAN": -31.1, "r²SCAN+rVV10": -30.9, "PBEsol": -30.8, "RPBE": -33.0}, "800 °C": {"r²SCAN": -21.5, "r²SCAN+rVV10": -21.4, "PBEsol": -21.3, "RPBE": -22.7}}}, "r²SCAN's lowest form": {"form": "The guest lies 1.85 Å from the nearest site, which is one of Ta.", "guest's nearest atoms' distances, Å": {"Ta": [2.02, 2.02, 2.02, 2.02]}, "guest's Bader charge, e": -0.22, "guest's Bader volume, Å³": 3.9, "quanta of the guest's vibrations, meV": [59, 61, 61], "relaxation volume, Å³": 5.8, "strain energy of the fixed cell, eV": 0.01, "atoms around the guest (x y z from it, Å)": "Ta 0.00 -1.80 -0.92; Ta -1.80 0.00 0.92; Ta 0.00 1.80 -0.92; Ta 1.80 0.00 0.92; Ta 1.66 0.00 -2.52; Ta 0.00 -1.66 2.52; Ta 0.00 1.66 2.52; Ta -1.66 0.00 -2.52"}}, "at a vacancy": {"lone vacancy's formation energy, eV": {"r²SCAN": 3.07, "r²SCAN+rVV10": 3.19, "PBEsol": 3.2, "RPBE": 2.88}, "solution energy, with the making of the vacancy, eV": {"from He gas": {"static": {"r²SCAN": 4.95, "r²SCAN+rVV10": 5.05, "PBEsol": 4.92, "RPBE": 4.75}, "with zero-point energies": {"r²SCAN": 5.0, "r²SCAN+rVV10": 5.1, "PBEsol": 4.96, "RPBE": 4.8}}}, "binding energy, eV": {"static": {"r²SCAN": 1.5, "r²SCAN+rVV10": 1.5, "PBEsol": 1.63, "RPBE": 1.76}, "with zero-point energies": {"r²SCAN": 1.54, "r²SCAN+rVV10": 1.54, "PBEsol": 1.68, "RPBE": 1.81}}, "agreement": "r²SCAN, r²SCAN+rVV10, PBEsol and RPBE put the static binding energy from 1.50 to 1.76 eV, a spread of 17% of r²SCAN's value.", "log₁₀ of the vacancies per host atom that would trap half of the guests": {"100 °C": {"r²SCAN": -20.5, "r²SCAN+rVV10": -20.5, "PBEsol": -22.3, "RPBE": -24.1}, "400 °C": {"r²SCAN": -11.4, "r²SCAN+rVV10": -11.4, "PBEsol": -12.4, "RPBE": -13.3}, "800 °C": {"r²SCAN": -7.2, "r²SCAN+rVV10": -7.1, "PBEsol": -7.8, "RPBE": -8.4}}, "log₁₀ of the solubility in this form, with vacancies in equilibrium": {"under He": {"100 °C": {"r²SCAN": -72.7, "r²SCAN+rVV10": -74.0, "PBEsol": -72.1, "RPBE": -70.0}, "400 °C": {"r²SCAN": -42.7, "r²SCAN+rVV10": -43.4, "PBEsol": -42.4, "RPBE": -41.2}, "800 °C": {"r²SCAN": -28.7, "r²SCAN+rVV10": -29.2, "PBEsol": -28.6, "RPBE": -27.8}}}, "in r²SCAN": {"form": "The guest is on a site of Ta, 0.0 Å from its centre.", "guest's nearest atoms' distances, Å": {"Ta": [2.82, 2.82, 2.82, 2.82, 2.82, 2.82, 2.82, 2.82, 3.39, 3.39, 3.39, 3.39, 3.39, 3.39]}, "guest's Bader charge, e": -0.13, "guest's Bader volume, Å³": 5.9, "quanta of the guest's vibrations, meV": [31, 31, 31], "relaxation volume, Å³": -3.5, "strain energy of the fixed cell, eV": 0.0, "atoms around the guest (x y z from it, Å)": "Ta 1.63 1.63 -1.63; Ta 1.63 -1.63 1.63; Ta -1.63 1.63 1.63; Ta 1.63 1.63 1.63; Ta -1.63 -1.63 -1.63; Ta 1.63 -1.63 -1.63; Ta -1.63 1.63 -1.63; Ta -1.63 -1.63 1.63; Ta 3.39 0.00 0.00; Ta 0.00 3.39 0.00; Ta 0.00 0.00 3.39; Ta 0.00 0.00 -3.39; Ta -3.39 0.00 0.00; Ta 0.00 -3.39 0.00"}}}, "run_times": ["a perfect crystal, relaxed in r²SCAN in VASP, 3 runs (1 atoms): 37 to 83 s each on 32 vCPUs (AMD EPYC, Intel Xeon).", "a perfect crystal, relaxed in PBEsol in VASP, 2 runs (1 atoms): 37 to 65 s each on 32 vCPUs (AMD EPYC, Intel Xeon).", "a perfect crystal, relaxed in RPBE in VASP, 2 runs (1 atoms): 53 to 56 s each on 32 vCPUs (AMD EPYC).", "a perfect crystal, relaxed in r²SCAN+rVV10 in VASP, 2 runs (1 atoms): 51 to 73 s each on 32 vCPUs (AMD EPYC).", "a reference gas, relaxed in r²SCAN in VASP, with its vibrations (1 atoms): 48 s on 16 vCPUs (AMD EPYC).", "a reference gas, relaxed in PBEsol in VASP, with its vibrations (1 atoms): 33 s on 16 vCPUs (AMD EPYC).", "a reference gas, relaxed in RPBE in VASP, with its vibrations (1 atoms): 43 s on 16 vCPUs (AMD EPYC).", "a reference gas, relaxed in r²SCAN+rVV10 in VASP, with its vibrations (1 atoms): 65 s on 16 vCPUs (AMD EPYC).", "single points in r²SCAN and r²SCAN+rVV10 in VASP, with Bader charges by critic2, and r²SCAN's levels on the fine mesh, 5 runs (107 to 109 atoms): 4,121 to 10,041 s each on 32 vCPUs (AMD EPYC).", "a PBEsol single point in VASP, on the coarse mesh, 5 runs (107 to 109 atoms): 1,259 to 1,854 s each on 16 vCPUs (AMD EPYC, Intel Xeon).", "a RPBE single point in VASP, on the coarse mesh, 5 runs (107 to 109 atoms): 1,387 to 2,073 s each on 16 vCPUs (AMD EPYC, Intel Xeon).", "a search for forms and paths with the learned potential PET-MAD-S 1.6, which only proposes structures (109 atoms): 690 s on 8 vCPUs (AMD EPYC).", "a search for forms and paths with the learned potential PET-OMAD-S 1.0, which only proposes structures (109 atoms): 596 s on 8 vCPUs (AMD EPYC).", "the choice of the next runs, with any further paths from the learned potential PET-MAD-S 1.6, 3 runs: 2 to 3 s each on 4 vCPUs (AMD EPYC).", "a r²SCAN single point in VASP, to screen a proposed structure, 8 runs (107 to 109 atoms): 1,365 to 3,168 s each on 16 vCPUs (AMD EPYC, Intel Xeon).", "a r²SCAN relaxation in VASP, with the guest's force constants, 5 runs (108 to 109 atoms): 3,627 to 12,534 s each on 32 vCPUs (AMD EPYC).", "a r²SCAN search for a saddle in VASP, with the guest's force constants and a descent to its ends (109 atoms): 5,421 s on 32 vCPUs (AMD EPYC).", "PBEsol single points in VASP, with and without spin, 3 runs (108 to 109 atoms): 4,400 to 5,920 s each on 16 vCPUs (AMD EPYC).", "a search for single sites' forms with the learned potential PET-MAD-S 1.6, which only proposes structures (107 atoms): 177 s on 4 vCPUs (AMD EPYC).", "a search for single sites' forms with the learned potential PET-OMat-S 1.0, which only proposes structures (107 atoms): 128 s on 4 vCPUs (AMD EPYC).", "a r²SCAN relaxation in VASP (107 atoms): 2,723 s on 32 vCPUs (AMD EPYC).", "a search for the guest's forms at a vacancy with the learned potential PET-MAD-S 1.6, which only proposes structures (108 atoms): 257 s on 8 vCPUs (AMD EPYC).", "a search for the guest's forms at a vacancy with the learned potential PET-OMAD-S 1.0, which only proposes structures (108 atoms): 196 s on 8 vCPUs (AMD EPYC)."]}